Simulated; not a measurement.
{"formula": "MgV3(P2O7)2", "space_group": "P2_1/c", "property": "electric field gradients and quadrupole couplings", "method": {"name": "r²SCAN+U (U = 1 eV on V)", "program": "dft", "known_error": "In our tests on 74 crystals, none a known magnet or with a U, 83 quadrupole couplings lay typically 10% from the measured ones, but small ones can be far off, and in four salts with nearly degenerate d orbitals Fe's Mössbauer splittings were mostly 1.6 to 3 times too large."}, "notes": ["The gradients are for atoms at rest. Vzz is the tensor's principal value of largest size. A coupling is the size of eQVzz/h, for the isotope's tabulated quadrupole moment Q (Stone, IAEA, INDC(NDS)-0833, 2021). A site's number counts its element's sites in the structure's order.", "The gradients are those of the magnetic state, whose order, uneven filling of the orbitals or slight distortion can give a site a gradient or an asymmetry that the structure's symmetry forbids. Where it makes a site's atoms differ, the largest is given. An NQR line leaves out the hyperfine field of that order, which would split it.", "The remaining notes are on the crystal's structure and ground state.", "In our tests on oxides, the gap in r²SCAN with a U missed measured ones by 0.5 eV on average, and was about as often too wide as too narrow.", "r²SCAN+U can choose the wrong magnetic order, or give one to a crystal that really has none."], "caution": "Some of these results are doubtful; see the notes after them.", "structure": {"cell": {"a": 7.234, "b": 7.388, "c": 9.718, "beta": 112.12}, "sites": [["Mg", "2a", 0, 0, 0], ["V", "2b", 0.5, 0, 0], ["V", "4e", 0.3203, 0.1373, 0.4849], ["P", "4e", 0.0806, 0.0887, 0.6986], ["P", "4e", 0.3567, 0.7046, 0.1822], ["O", "4e", 0.1328, 0.5507, 0.8283], ["O", "4e", 0.1246, 0.2355, 0.6053], ["O", "4e", 0.1538, 0.6, 0.1544], ["O", "4e", 0.2025, 0.1127, 0.8677], ["O", "4e", 0.2942, 0.6173, 0.5987], ["O", "4e", 0.471, 0.5867, 0.1134], ["O", "4e", 0.461, 0.7141, 0.3496]], "relaxed_in": "r²SCAN+U (U = 1 eV on V)", "starting_structure": "a calculated one from the Materials Project"}, "values": {"sites": {"Mg": {"Vzz_1e21_V_per_m2": 1.98, "asymmetry": 0.58, "isotope": "25Mg", "quadrupole_coupling_size_MHz": 9.53, "highest_NQR_line_MHz": 2.7}, "V1": {"Vzz_1e21_V_per_m2": -4.34, "asymmetry": 0.55, "Vzz_axis": "towards a neighbouring O", "isotope": "51V", "quadrupole_coupling_size_MHz": 5.45, "highest_NQR_line_MHz": 1.13}, "V2": {"Vzz_1e21_V_per_m2": -2.11, "asymmetry": 0.98, "isotope": "51V", "quadrupole_coupling_size_MHz": 2.65, "highest_NQR_line_MHz": 0.508}, "P1": {"Vzz_1e21_V_per_m2": 6.76, "asymmetry": 0.59}, "P2": {"Vzz_1e21_V_per_m2": 5.9, "asymmetry": 0.2}, "O1": {"Vzz_1e21_V_per_m2": 8.08, "asymmetry": 0.3, "isotope": "17O", "quadrupole_coupling_size_MHz": 5.0, "highest_NQR_line_MHz": 1.47}, "O2": {"Vzz_1e21_V_per_m2": 9.01, "asymmetry": 0.71, "isotope": "17O", "quadrupole_coupling_size_MHz": 5.58, "highest_NQR_line_MHz": 1.55}, "O3": {"Vzz_1e21_V_per_m2": 13.5, "asymmetry": 0.33, "isotope": "17O", "quadrupole_coupling_size_MHz": 8.37, "highest_NQR_line_MHz": 2.46}, "O4": {"Vzz_1e21_V_per_m2": 8.48, "asymmetry": 0.16, "isotope": "17O", "quadrupole_coupling_size_MHz": 5.25, "highest_NQR_line_MHz": 1.57}, "O5": {"Vzz_1e21_V_per_m2": 8.82, "asymmetry": 0.8, "isotope": "17O", "quadrupole_coupling_size_MHz": 5.46, "highest_NQR_line_MHz": 1.49}, "O6": {"Vzz_1e21_V_per_m2": 8.68, "asymmetry": 0.79, "isotope": "17O", "quadrupole_coupling_size_MHz": 5.37, "highest_NQR_line_MHz": 1.47}, "O7": {"Vzz_1e21_V_per_m2": 10.1, "asymmetry": 0.56, "isotope": "17O", "quadrupole_coupling_size_MHz": 6.26, "highest_NQR_line_MHz": 1.78}}}, "ground_state": {"method": "r²SCAN+U", "program": "dft", "energy_above_hull_meV_per_atom": 56, "magnetic_order": "antiferromagnetic"}, "notes_on_the_results": {"notes": ["By Löwdin's projections, V1's d orbitals hold 3.53 electrons, and dxy + dx²−y² − (dxz + dyz)/2 − dz² is −0.08, with z along the axis of Vzz; V2's d orbitals hold 3.53 electrons, and dxy + dx²−y² − (dxz + dyz)/2 − dz² is −0.02, with z along the axis of Vzz. These counts move charge from anions to cations, so they compare only between sites with like neighbours, and to about 0.03 electron. A positive imbalance makes Vzz more positive, but uneven p orbitals, which aren't counted, often outweigh it.", "Where the asymmetry is near 1, Vzz's sign and axis say little."]}, "run_times": {"this_property": ["r²SCAN+U single point with electric field gradients (88 atoms, 45 k-points, spin-polarised): 4.5 min on 16 vCPUs (AMD EPYC).", "r²SCAN+U single point (88 atoms, 45 k-points, spin-polarised): 11 min on 16 vCPUs (Intel Xeon).", "Together these used 4.2 vCPU-hours."]}}